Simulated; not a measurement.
{"step": "Cu(hfac)(vtms)* → Cu(CF3C(O)CC(CF3)O)(vtms)* + H*", "covered_by": "Al*, 29 in the cell, or 15.9 a nm²", "abbreviations": {"vtms": "vinyltrimethylsilane, SiC5H12", "hfac": "hexafluoroacetylacetonate, C5HO2F6"}, "face": "θ-CuAl₂(001)", "about": "Part of a network of reactions for the thermal atomic layer deposition of CuAl2 on itself. The slab was cut from the crystal at rev-vdW-DF2's lattice (a = 6.044, c = 4.870 Å), and is 7.1 Å thick, with its lowest 55% of atoms held and Al outermost. In rev-vdW-DF2 it had the lowest surface energy of 29 endings of 9 low-index faces that aren't polar, each in its smallest cell, at chemical potentials midway between those of the film's equilibria with its two neighbouring solids. In rev-vdW-DF2's tests of this slab with Cl, CO and an adatom, a finer k-mesh than the energies' moved an energy of adsorption by up to 0.07 eV (5.8%), a wider cell (where the site was the same) by 0.02 eV (1.8%), and more held layers by 0.10 eV (8.0%), where the percentages are of those energies' mean size. The film is taken to be this form of the crystal, though it may grow in another, or be amorphous.", "method": "Plane-wave PAW DFT in our DFT code. rev-vdW-DF2 made the structures and vibrations, from starts that learned potentials proposed, and r²SCAN+rVV10, optB88-vdW and RPBE are single points on those structures. optB88-vdW is close kin to rev-vdW-DF2, so their agreement shows little. RPBE has no dispersion, so it binds large fragments too weakly, to the slab and to each other. A star marks what is adsorbed. Energies are electronic, with no zero-point energy unless they say so. PET-MAD ran with D3 dispersion. The slab is Al80Cu30, with its lowest 60 atoms held, in a cell of 1.83 nm² by 30 Å, with a dipole correction. Its k-mesh is 2×2 shifted for structures and 3×3 for energies, which are extrapolated from a Gaussian smearing of 0.2 eV. Each energy had a search for lower electronic states. rev-vdW-DF2's also tested for a magnet, and the other methods have spin only where it found one. In a bond or a structure the slab's atoms are marked (s) and the layer's (l), and z is from the slab's highest atom under the layer alone. Atoms count as bonded within 1.22 times the sum of their covalent radii plus 0.1 Å, and hollows of different stacking aren't told apart. Wavenumbers are with the slab held still, so by the reduced mass the stretch of a bond to one of its atoms is too low, by up to about half where that atom is much the lighter. The layer is held still too, so the stretch of a heavy atom's bond to one of its light atoms can be several times too low. The layer serves as the surface. Its atoms stay near their places in the lowest arrangement found in which all touch the slab, and none of the slab's moves by over about 1.8 Å. Each energy is taken against that layer alone. Whatever the equation names is added to the whole layer. Whether such a layer would form, or last at a process's temperature, isn't tested here. Each reactant and product is at its lowest found, in a cell of its own with the whole layer. But Cu(hfac)(vtms)* was sought by landing the free molecule, so a lower form may lie behind a barrier. A path may pass through such a form, and the values still count from the given one.", "the_layer_alone_in_rev-vdW-DF2": {"copies_by_their_bonds": {"Al to 4 Al and 1 Cu": 9, "Al to 2 Al": 7, "Al to 1 Al": 7, "no bond to the slab": 3, "Al to 3 Al": 2, "Al to 3 Al and 1 Cu": 1}, "contacts_of_bonding_length_between_copies": {"Al–Al": 73}}, "search": "The learned potential PET-MAD began 18 scans and 40 guesses with the bonds half made, and refined the lowest. Another search began from a low pose of Cu(hfac)(vtms)* that DFT had relaxed, and DFT also tried pulling that apart. DFT tried only the lowest few paths, and a lower one may exist. Moves between sites are taken to be faster than the step.", "known_errors": ["Against 15 barriers of small molecules on Ru, Rh, Ir and NiAl, derived from measurements (three are those of functionals that match molecular beams, one of them RPBE), the mean absolute error was 0.41 eV (46% of the mean size) in rev-vdW-DF2, 0.50 (55%) in r²SCAN+rVV10, 0.35 (39%) in optB88-vdW and 0.16 (18%) in RPBE. On average rev-vdW-DF2 put the 7 from the gas 0.56 eV (77%) too low, the 5 splittings on the surface 0.29 eV (31%) too low and the 3 recombinations 0.28 eV (22%) too high. In rev-vdW-DF2, 29 differences between them of over 0.2 eV (0.87 on average) were 58% off, and 86% had the right sign. So rev-vdW-DF2 missed our pass mark (0.2 eV and 25%, with differences under 50% off and 85% right in sign). RPBE met it. Trends between faces are barely tested. No measured case had a halogen, a precursor or a large ligand, or was on Mo or a silicide.", "In all 26 whole reactions that were checked against tabulated enthalpies (of metal halides, carbonyls and RuO₄), all four methods put the way from the gaseous precursor to the film too far uphill, by a mean 1.6 to 1.9 eV a molecule (47% to 57% of the mean size). Their spread doesn't show this error, and how it's shared among the steps is unknown.", "That check is of clean faces. Among spectators only two values were checked, water's binding among O on Ru and CO's barrier to burning among O on Rh (with 0.44 of a layer, against the measured 0.5), and the mean absolute error was 0.18 eV (20% of the mean size) in rev-vdW-DF2, 0.33 (37%) in r²SCAN+rVV10, 0.18 (21%) in optB88-vdW and 0.27 (30%) in RPBE. These are too few for a pass.", "A lower arrangement may exist. A fragment that is no step's reactant has seldom had such a start.", "Of 161 random states and tops on covered faces, a search twice as long from another seed found one lower by over 0.1 eV for 29 (18%), by 1.12 eV at most, and only a higher one for 25. It found one for 1 of the 2 that had none.", "In 14 random cases with no spin in the narrower cells, VASP's r²SCAN+rVV10 gave the saddles' heights over their two ends within 0.008 eV of this program's on average (1.0% of their mean size), and 0.04 eV at worst."], "outcome": "The top is a saddle that was converged on DFT's forces, with a negative curvature along its mode. DFT relaxations from its two sides gave the structures before and after it. Those could stop at 0.05 eV/Å, so either may be a shelf and no true minimum.", "top_above_the_reactants_eV": {"covered": {"r²SCAN+rVV10": 2.55, "optB88-vdW": 2.52, "RPBE": 1.81}, "clean": {"rev-vdW-DF2": 1.68, "r²SCAN+rVV10": 1.69, "optB88-vdW": 1.69, "RPBE": 2.16}}, "top_above_the_free_molecule_eV": {"covered": {"r²SCAN+rVV10": -0.58, "optB88-vdW": -0.74, "RPBE": 1.29, "signs": "differ, but only by RPBE's"}, "clean": {"rev-vdW-DF2": -1.67, "r²SCAN+rVV10": -1.86, "optB88-vdW": -2.0, "RPBE": 0.92}}, "rise_of_the_top_from_the_clean_face_eV": {"r²SCAN+rVV10": 1.28, "optB88-vdW": 1.25, "RPBE": 0.37, "signs": "agree"}, "rates": {"about": "By transition-state theory, at kT/h over the highest in free energy of the top and the two sides, with no tunnelling, diffusion or count of equivalent paths. Where two fragments meet, a constant is per site, and is to be multiplied by both coverages. The adsorbate's atoms vibrate harmonically on a rigid slab, with imaginary modes and those under 50 cm⁻¹ raised to that, which understates the entropy of what is loosely bound. They leave out the layer's own vibrations and the entropy of its arrangements. The products apart have no energy here, so no rise to them is counted.", "°C": [200, 300, 400], "forward": {"rev-vdW-DF2_zero_point_change_to_the_top_eV": -0.2, "rev-vdW-DF2_prefactor_over_the_top_at_300_°C_per_s": "3.0e+13", "log10_rate_constant_per_s": {"rev-vdW-DF2": [-10.0, -5.8, -2.9], "r²SCAN+rVV10": [-11.6, -7.2, -4.0], "optB88-vdW": [-11.3, -6.9, -3.8], "RPBE": [-3.7, -0.6, 1.5], "range": [7.9, 6.6, 5.5], "range_without_RPBE": [1.6, 1.4, 1.1]}}, "from_the_gas": {"about": "Of an ideal gas that is trapped at every collision, and then either leaves or takes this step, on 15 sites a nm².", "collisions_per_site_and_s_at_10_Pa": [4200.0, 3800.0, 3500.0], "log10_chance_per_collision": {"rev-vdW-DF2": [0.0, -0.1, -0.4], "r²SCAN+rVV10": [0.0, 0.0, -0.1], "optB88-vdW": [0.0, 0.0, 0.0], "RPBE": [-17.4, -15.2, -13.6], "range": [17.4, 15.2, 13.6], "range_without_RPBE": [0.0, 0.1, 0.4]}}}, "in_rev-vdW-DF2": {"apart": {"Cu(hfac)(vtms)*": "Cu to 3 Al; O to 1 Al (×2); C to 1 Al"}, "along_the_path": {"before": {"eV_against_the_top_on_the_structures_mesh": -1.98, "parting_C22–H23_Å": 1.09, "bonded": "Cu to 2 Al; O to 1 Al (×2); C to 1 Al"}, "top": {"eV_against_the_top_on_the_structures_mesh": 0.0, "parting_C22–H23_Å": 1.44, "bonded": "Cu to 2 Al; C to 1 Al; H to 1 Al; O to 1 Al"}, "after": {"eV_against_the_top_on_the_structures_mesh": -1.01, "parting_C22–H23_Å": 3.39, "bonded": "Cu to 2 Al; C to 1 Al; H to 1 Al; O to 1 Al"}}, "at_the_top": {"bonds_to_the_slab_Å": {"Cu1–Al(l)": [2.5, 2.54], "C22–Al(l)": [2.15], "H23–Al(l)": [1.95], "O25–Al(l)": [1.81]}, "own_bonds_Å": {"Cu1–C2": 2.11, "Cu1–C5": 2.13, "C2–C5": 1.38, "C5–Si7": 1.89, "Si7–C8": 1.88, "Si7–C12": 1.88, "Si7–C16": 1.88, "Cu1–O20": 2.02, "O20–C21": 1.27, "C21–C22": 1.44, "C22–C24": 1.39, "C24–O25": 1.31, "C24–C26": 1.53, "C26–F27": 1.35, "C26–F28": 1.35, "C26–F29": 1.36, "C21–C30": 1.53, "C30–F31": 1.37, "C30–F32": 1.35, "C30–F33": 1.36}, "bader_charge_e": "not given, as its basins were doubtful", "work_function_eV": {"the_layer_alone": 4.29, "with_it": 4.4}, "wavenumbers_cm-1": "1155i 17 20 26 33 36 46 49 57 60 70 72 87 92 113 118 124 138 157 159 165 177 178 196 206 208 211 233 242 254 284 303 315 347 372 385 397 468 471 497 498 531 564 582 618 628 647 663 664 670 681 682 690 729 745 757 804 825 832 833 842 928 945 951 1008 1019 1050 1067 1112 1122 1149 1226 1232 1233 1238 1246 1264 1344 1392 1396 1397 1407 1412 1416 1429 1491 1498 2913 2931 2938 2981 2988 2998 3003 3010 3012 3015 3018 3069", "structure_Å": "Cu1 0.00 0.00 4.39; C2 -0.99 1.68 5.19; H3 -1.94 1.82 4.65; H4 -0.26 2.49 5.04; C5 -0.87 0.74 6.19; H6 0.03 0.79 6.81; Si7 -2.29 -0.35 6.81; C8 -1.89 -2.18 6.63; H9 -0.98 -2.45 7.18; H10 -1.74 -2.47 5.57; H11 -2.73 -2.78 7.03; C12 -3.84 0.09 5.85; H13 -4.13 1.14 6.01; H14 -4.68 -0.54 6.17; H15 -3.71 -0.07 4.76; C16 -2.49 0.06 8.63; H17 -2.68 1.13 8.78; H18 -3.33 -0.50 9.06; H19 -1.58 -0.20 9.20; O20 0.84 -1.68 5.11; C21 1.98 -1.98 5.58; C22 2.85 -2.96 4.97; H23 4.03 -2.33 4.44; C24 3.16 -4.21 5.46; O25 3.91 -5.09 4.84; C26 2.57 -4.78 6.74; F27 3.53 -5.30 7.53; F28 1.88 -3.87 7.47; F29 1.70 -5.79 6.44; C30 2.54 -1.06 6.67; F31 2.75 0.20 6.17; F32 3.71 -1.50 7.18; F33 1.66 -0.92 7.69; Al(l) -0.76 0.52 2.07; Al(l) 1.84 -0.27 2.66; Al(l) 2.76 -2.85 2.82; Al(l) 5.03 -1.38 3.06; Al(l) 4.04 -5.46 3.07"}}, "doubts": ["Some of these results are doubtful; see the notes after them."], "notes_on_the_results": {"doubts": ["Cu(hfac)(vtms)* moves an atom of the slab or the layer by 0.9 Å, so it doesn't simply lie on the face as that was cut.", "In rev-vdW-DF2 1 of 4 starts of Cu(hfac)(vtms)* didn't stay as they were. The lowest of those became Cu(vtms)* + hfac*, 0.31 eV above the given state, which may be short-lived.", "On PET-MAD 16 of 112 starts of Cu(hfac)(vtms)* broke up, so it may split as it lands. Its state is only the lowest that stayed whole.", "On PET-MAD 40 of 112 starts of Cu(hfac)(vtms)* on the clean face broke up, so it may split as it lands. Its state is only the lowest that stayed whole."]}, "run_times": ["a search for a fragment's layers with the learned potential PET-MAD (140 atoms): 4,751 s on 16 vCPUs (AMD EPYC).", "anneals by molecular dynamics, and relaxations with a learned potential, and not DFT (139 atoms): 157 s on one shared H100.", "relaxations with a learned potential, and not DFT (139 atoms): 3 s on one shared H100.", "rev-vdW-DF2 relaxation of a slab in our DFT code, 4 runs (139 atoms): 76 to 296 s each on 16 vCPUs (AMD EPYC, Intel Xeon).", "rev-vdW-DF2 single point on a slab in our DFT code, with a search for lower electronic states, 2 runs (139 atoms): 48 to 547 s each on 16 vCPUs (AMD EPYC, Intel Xeon).", "a search for a fragment's poses with the learned potential PET-MAD (172 atoms): 3,271 s on 16 vCPUs (Intel Xeon).", "a search for a step's saddles with the learned potential PET-MAD, 2 runs (172 atoms): 1,646 to 3,242 s each on 16 vCPUs (AMD EPYC, Intel Xeon).", "rev-vdW-DF2 search for a saddle and its ends in our DFT code, with the learned potential PET-MAD choosing the steps, 4 runs (172 atoms): 2,505 to 4,157 s each on 16 vCPUs (AMD EPYC).", "a run of our DFT code that needed more memory, 2 runs (139 to 172 atoms): 433 to 637 s each on 16 vCPUs (Intel Xeon).", "rev-vdW-DF2 single point on a slab in our DFT code, with a search for lower electronic states, 2 runs (139 to 172 atoms): 211 to 321 s each on 32 vCPUs (Intel Xeon).", "r²SCAN+rVV10 single point on a slab in our DFT code, with a search for lower electronic states, 2 runs (139 to 172 atoms): 388 to 445 s each on 16 vCPUs (Intel Xeon).", "optB88-vdW single point on a slab in our DFT code, with a search for lower electronic states, 2 runs (139 to 172 atoms): 80 to 360 s each on 16 vCPUs (AMD EPYC, Intel Xeon).", "RPBE single point on a slab in our DFT code, with a search for lower electronic states, 2 runs (139 to 172 atoms): 141 to 186 s each on 16 vCPUs (Intel Xeon).", "rev-vdW-DF2 force constants of an adsorbate by finite differences in our DFT code, 6 runs (172 atoms): 927 to 2,783 s each on 16 vCPUs (AMD EPYC, Intel Xeon)."]}